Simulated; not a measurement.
{"formula": "CsNa2BSeS2", "space_group": "Pmmn", "property": "relaxed structure and formation energy", "method": {"name": "r²SCAN+rVV10", "program": "dft"}, "notes": ["A learned potential took the relaxation's first steps, and DFT finished it. No distortion of lower symmetry was looked for, except any that an order of spins or orbitals brings, so the crystal may be unstable against one.", "The hull is built from a list of measured and predicted phases of these elements, in the same method. Most of those were relaxed by a learned potential and then loosely by DFT, which in a few left the potential's cell as it was.", "Our list of phases has no other structure of this formula, so none was compared.", "The gap in r²SCAN+rVV10 is typically 20 to 30% too narrow, by our tests."], "values": {"formation_energy_eV_per_atom": -1.124, "energy_above_hull_meV_per_atom": 8, "cohesive_energy_eV_per_atom": 3.72, "band_gap_eV": 2.58, "gap_is_direct": false, "least_direct_gap_eV": 2.7, "density_g_per_cm3": 3.07, "volume_Å3_per_atom": 25.68, "magnetic_order": "none", "dimensions_of_bonding": 3, "is_polar": false, "nearest_neighbours_Å": {"B–S": 1.83, "B–Se": 1.96, "Na–S": 2.8, "Cs–Se": 3.58}, "neighbours": {"Cs": "4 Se (2 at 3.58 and 2 at 3.82 Å), 2 Na at 3.90 Å and 4 S (2 at 3.94 and 2 at 4.01 Å) [4 more S at 4.41 Å]", "Na": "4 S (2 at 2.80 and 2 at 2.87 Å) and 1 Se at 2.85 Å [distorted NaS₄Se square pyramid]", "B": "2 S at 1.83 Å and 1 Se at 1.96 Å", "Se": "1 B at 1.96 Å, 2 Na at 2.85 Å and 4 Cs (2 at 3.58 and 2 at 3.82 Å)", "S": "1 B at 1.83 Å, 4 Na (2 at 2.80 and 2 at 2.87 Å) and 2 Cs at 3.94 and 4.01 Å"}, "shortest_distances_of_other_pairs_Å": {"Na–B": 3.12, "Na–Na": 3.36, "Cs–B": 3.79}, "lowest_mixture_of_other_formulas": [{"formula": "Na3BS3", "space_group": "C2/c", "share_of_atoms": 0.667, "formation_energy_eV_per_atom": -1.129, "structure_is_from": "the Materials Project"}, {"formula": "Cs3BSe3", "space_group": "P2_1/c", "share_of_atoms": 0.333, "formation_energy_eV_per_atom": -1.138, "structure_is_by_analogy": true}], "energy_above_that_mixture_meV_per_atom": 8}, "structure": {"origin_choice": 2, "cell": {"a": 7.079, "b": 7.357, "c": 6.903}, "sites": [["Cs", "2a", 0.25, 0.25, 0.1133], ["Na", "4e", 0.25, 0.5218, 0.6284], ["B", "2b", 0.25, 0.75, 0.2468], ["Se", "2b", 0.25, 0.75, 0.9622], ["S", "4f", 0.5277, 0.25, 0.6192]], "relaxed_in": "r²SCAN+rVV10", "before_relaxation": {"source": "a calculated one from the Open Quantum Materials Database", "space_group": "Pmmn", "origin_choice": 2, "cell": {"a": 7.148, "b": 7.551, "c": 7.034}, "sites": [["Cs", "2a", 0.25, 0.25, 0.1], ["Na", "4e", 0.25, 0.5234, 0.6257], ["B", "2b", 0.25, 0.75, 0.2443], ["Se", "2b", 0.25, 0.75, 0.9618], ["S", "4f", 0.5292, 0.25, 0.6233]]}}, "notes_on_the_results": {"notes": ["Through its 1 Se and 4 S, Na shares a face with 1 Na, edges with 3 Na and 1 B, and corners with 4 Na (Na–S–Na 145°) and 3 B. Through its 1 Se and 2 S, B shares edges with 2 Na, and corners with 6 Na. That count leaves out Cs.", "The formation energy is relative to bcc Cs, bcc Na, α-rhombohedral B, trigonal Se and orthorhombic S₈.", "No moments survive from a start with parallel spins.", "The band gap is indirect, from the zone-boundary point k = (0, 0, 0.5) to Γ. The least direct gap lies at the zone-boundary point k = (0, 0, 0.5). Here k is in the reciprocal axes of the conventional cell."], "on_the_method": {"known_error": "On compounds with a large volume per atom in our tests, it missed measured formation enthalpies by 0.06 eV per atom and volumes by 1.7% on average. Its competing phases and elements may have used any of our builds. Put on one zero, their energies agreed within 0.13 meV per atom in nine of ten, but about one magnetic run in fifty ended in another state."}}, "run_times": {"relaxation_and_ground_state": ["The learned potential PET-MAD, first guess at the structure, which DFT may not use (14 atoms): 25 s on 4 vCPUs (Intel Xeon).", "r²SCAN+rVV10 single point, 2 runs (14 atoms): 13 s (36 k-points, spin-polarised) and 14 s (120 k-points) on 4 vCPUs (Intel Xeon).", "r²SCAN+rVV10 relaxation (14 atoms, 36 k-points, 7 steps): 9 s on 16 vCPUs (Intel Xeon).", "r²SCAN+rVV10 single point with band energies, 3 runs (14 atoms, 36 k-points): from 7 s (bands at 43 k-points) to 8 s (bands at 66 k-points) on 16 vCPUs (Intel Xeon), summing to 22 s.", "Together these used 12 vCPU-minutes."]}}